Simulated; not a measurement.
{"formula": "Ti2RuPt5", "space_group": "Pbam", "property": "electric field gradients and quadrupole couplings", "method": {"name": "r²SCAN", "program": "dft", "known_error": "These runs use's own PAW data, which differ from the ground state's."}, "notes": ["The gradients are for atoms at rest. Vzz is the tensor's principal value of largest size. A coupling is the size of eQVzz/h, for the isotope's tabulated quadrupole moment Q (Stone, IAEA, INDC(NDS)-0833, 2021). A site's number counts its element's sites in the structure's order.", "Spin–orbit coupling is left out, which can move the gradients at and beside Pt. In our tests it moved some heavy elements' by next to nothing, and Bi's in Bi₂Se₃ by over half."], "caution": "Some of these results are doubtful; see the notes after them.", "values": {"sites": {"Ti": {"Vzz_1e21_V_per_m2": -0.35, "asymmetry": 0.23, "isotope": "49Ti", "quadrupole_coupling_size_MHz": 2.09, "highest_NQR_line_MHz": 0.444}, "Ru": {"Vzz_1e21_V_per_m2": -3.6, "asymmetry": 0.12, "isotope": "101Ru", "quadrupole_coupling_size_MHz": 40.0, "highest_NQR_line_MHz": 12.0}, "Pt1": {"Vzz_1e21_V_per_m2": -5.47, "asymmetry": 0.27, "Vzz_axis": "at 46° to its shortest bond (to Pt)"}, "Pt2": {"Vzz_1e21_V_per_m2": -5.02, "asymmetry": 0.44, "Vzz_axis": "along c"}, "Pt3": {"Vzz_1e21_V_per_m2": -5.0, "asymmetry": 0.08, "Vzz_axis": "at 45° to its shortest bond (to Pt)"}}}, "structure": {"cell": {"a": 5.531, "b": 11.072, "c": 3.868}, "sites": [["Ti", "4g", 0.2355, 0.12, 0], ["Ru", "2b", 0, 0, 0.5], ["Pt", "2d", 0, 0.5, 0.5], ["Pt", "4g", 0.2516, 0.8773, 0], ["Pt", "4h", 0.0065, 0.7514, 0.5]], "relaxed_in": "r²SCAN", "starting_structure": "a guess, made by putting other elements into another crystal's structure, and relaxing or resizing it with learned potentials"}, "ground_state": {"method": "r²SCAN", "program": "dft", "energy_above_hull_meV_per_atom": 0, "magnetic_order": "none"}, "notes_on_the_results": {"notes": ["By Löwdin's projections in the DFT code, Pt1's d orbitals hold 8.90 electrons, and dxy + dx²−y² − (dxz + dyz)/2 − dz² is +0.04, with z along the axis of Vzz; Pt2's d orbitals hold 8.90 electrons, and dxy + dx²−y² − (dxz + dyz)/2 − dz² is +0.02, with z along the axis of Vzz; Pt3's d orbitals hold 8.93 electrons, and dxy + dx²−y² − (dxz + dyz)/2 − dz² is +0.04, with z along the axis of Vzz. These counts move charge from anions to cations, so they compare only between sites with like neighbours, and to about 0.03 electron. A positive imbalance makes Vzz more positive, but uneven p orbitals, which aren't counted, often outweigh it.", "The gradient at Pt1, Pt2 and Pt3 is what is left of large parts that cancel.", "At Ti and Ru, a coarser mesh of k-points may change the gradient by up to a quarter, or by 0.04 × 10²¹ V/m² where it is small.", "We haven't compared a gradient at Pt1, Pt2 and Pt3 with measurement, so the known error doesn't cover it."]}, "run_times": {"this_property": ["r²SCAN single point with electric field gradients (16 atoms, 768 k-points): 2.7 min on 4 vCPUs (Intel Xeon).", "r²SCAN single point with electric field gradients on a coarser k-mesh as a check (16 atoms, 378 k-points): 2.0 min on 4 vCPUs (Intel Xeon).", "r²SCAN single point (16 atoms, 378 k-points): 34 s on 16 vCPUs (Intel Xeon).", "Together these used 28 vCPU-minutes."]}}